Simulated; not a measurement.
{"formula": "C7H7BrN2O", "space_group": "P-1", "property": "orbital make-up of the electronic states", "method": {"name": "r²SCAN+rVV10, with Löwdin's projections of the states", "program": "our DFT code", "known_error": "In our tests on 61 crystals, our DFT code and VASP agreed within 0.05 eV on a centre and 1 point on a share nine times in ten, but another choice of orbitals often changes a share by 10 to 60% of itself, and typically moves a centre by 0.1 eV, or by 0.3 for an early metal's d and 0.7 for a metal's p."}, "notes": ["Our DFT code projects the states on free atoms' orbitals, made orthogonal by Löwdin's method, and our own script averages over energy, so counts and shares are approximate.", "A shell's centre is the mean energy of the middle 80% of its filled states, over all its element's atoms, and its marks are the means around their 10% and 90% points. Its count includes its share of the bonds, so a formally empty shell has one too.", "Energies are from the valence-band top, and states are counted down to −12 eV. A shell may have gaps between its marks, so its centre is a mean and needn't be a level. Weight in a distant band can pull a mark far out, and the centre too.", "The shares of the highest filled and the lowest empty state are means over any states that are degenerate with them. Those within 0.3 eV can differ, since a flatter band nearby can outweigh that state.", "The rest of the states lies in shells that aren't named, such as most elements' outer s, or in no orbital, as between the atoms.", "These states are calculated without spin–orbit coupling, which would split Br 4p.", "The remaining notes are on the crystal's structure and ground state.", "In a crystal of molecules, the gap in r²SCAN+rVV10 was typically 35 to 45% narrower than by G₀W₀ in our tests."], "caution": "Some of these results are doubtful; see the notes after them.", "structure": {"cell": {"a": 7.115, "b": 7.655, "c": 8.207, "alpha": 66.23, "beta": 66.46, "gamma": 72.45}, "sites": [["C", "2i", 0.1271, 0.3328, 0.3037], ["C", "2i", 0.1711, 0.1795, 0.0685], ["C", "2i", 0.1773, 0.2365, 0.4868], ["C", "2i", 0.2293, 0.0115, 0.0244], ["C", "2i", 0.2594, 0.0068, 0.3484], ["C", "2i", 0.3065, 0.84, 0.1439], ["C", "2i", 0.3237, 0.8348, 0.3082], ["H", "2i", -0.0386, 0.3905, 0.3269], ["H", "2i", 0.1159, 0.3194, 0.9816], ["H", "2i", 0.2168, 0.016, 0.8958], ["H", "2i", 0.2176, 0.4479, 0.2066], ["H", "2i", 0.2901, 0.9318, 0.6124], ["H", "2i", 0.3582, 0.7094, 0.1053], ["H", "2i", 0.3859, 0.7042, 0.402], ["O", "2i", 0.1539, 0.3076, 0.6025], ["N", "2i", 0.188, 0.1732, 0.2285], ["N", "2i", 0.2524, 0.0436, 0.5001], ["Br", "2i", 0.3453, 0.6329, 0.8025]], "relaxed_in": "r²SCAN+rVV10", "starting_structure": "a measured one from the Crystallography Open Database"}, "values": {"filled_shells": {"C 2p": {"electrons_per_atom": 2.6, "centre_eV": -5.59, "lower_mark_eV": -9.6, "upper_mark_eV": -1.8}, "H 1s": {"electrons_per_atom": 0.6, "centre_eV": -6.17, "lower_mark_eV": -9.8, "upper_mark_eV": -3.7}, "O 2p": {"electrons_per_atom": 4.6, "centre_eV": -3.49, "lower_mark_eV": -6.6, "upper_mark_eV": -1.1}, "N 2p": {"electrons_per_atom": 3.2, "centre_eV": -6.32, "lower_mark_eV": -10.6, "upper_mark_eV": -1.4}, "Br 4p": {"electrons_per_atom": 5.7, "centre_eV": -0.3, "lower_mark_eV": -0.7, "upper_mark_eV": -0.1}}, "shares_within_0.3_eV_of_the_valence_band_top_percent": {"Br 4p": 89, "C 2p": 6, "N 2p": 2, "O 2p": 1, "the rest": 1}, "shares_within_0.3_eV_of_the_conduction_band_bottom_percent": {"C 2p": 67, "N 2p": 19, "H 1s": 6, "O 2p": 3, "Br 4p": 1, "the rest": 4}, "shares_of_the_highest_filled_state_percent": {"Br 4p": 93, "C 2p": 2, "O 2p": 2, "N 2p": 1, "the rest": 1}, "shares_of_the_lowest_empty_state_percent": {"C 2p": 65, "N 2p": 19, "H 1s": 7, "O 2p": 4, "Br 4p": 2, "the rest": 4}}, "ground_state": {"method": "r²SCAN+rVV10", "program": "our DFT code", "energy_above_hull_meV_per_atom": 216, "magnetic_order": "none"}, "notes_on_the_results": {"notes": ["What a shell has below the lowest energy that is counted, as in the 2s bands of N, O and F, is left out, so its count can be short. That limit may run through a band here, so the marks and centres of N 2p may depend on it.", "The remaining notes are on the crystal's structure and ground state.", "Its volume ends 6% smaller than in the measured structure from which it began. The calculation leaves out thermal and zero-point expansion."]}, "run_times": {"this_property": ["Our DFT code, r²SCAN+rVV10 single point with density of states (36 atoms, 4×4×4 k-mesh, 576-point k-mesh for the density of states): 2.2 min on 16 vCPUs (Intel Xeon)."]}}